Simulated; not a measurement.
{"formula": "PtZnIn", "space_group": "F-43m", "property": "orbital make-up of the electronic states", "method": {"name": "r²SCAN, with Löwdin's projections of the states", "program": "our DFT code", "known_error": "In our tests on 61 crystals, our DFT code and VASP agreed within 0.05 eV on a centre and 1 point on a share nine times in ten, but another choice of orbitals often changes a share by 10 to 60% of itself, and typically moves a centre by 0.1 eV, or by 0.3 for an early metal's d and 0.7 for a metal's p."}, "notes": ["Our DFT code projects the states on free atoms' orbitals, made orthogonal by Löwdin's method, and our own script averages over energy, so counts and shares are approximate.", "A shell's centre is the mean energy of the middle 80% of its filled states, over all its element's atoms, and its marks are the means around their 10% and 90% points. Its count includes its share of the bonds, so a formally empty shell has one too.", "In our tests against measurement (in arXiv:1505.05245 and arXiv:2007.11150), r²SCAN put the d states of Zn and Cd 1.6 to 3.2 eV too high.", "Energies are from the Fermi level, and states are counted down to −12 eV, or −17 for Zn 3d, In 5s and In 5p. A shell may have gaps between its marks, so its centre is a mean and needn't be a level. Weight in a distant band can pull a mark far out, and the centre too.", "Densities of states are of both spins, and are converged to about 5%, except beside narrow peaks and in dips. Those at the Fermi level are averaged over about 0.1 eV, so beside a steep edge they take in its tail.", "The rest of the states lies in shells that aren't named, such as most elements' outer s, or in no orbital, as between the atoms. Most metals' empty p shells aren't projected on, so their neighbours' counts and shares take in part of that weight.", "These states are calculated without spin–orbit coupling, which would split In 5p and Pt 5d."], "structure": {"cell": {"a": 6.174}, "sites": [["Pt", "4a", 0, 0, 0], ["Zn", "4c", 0.25, 0.25, 0.25], ["In", "4d", 0.75, 0.75, 0.75]], "relaxed_in": "r²SCAN", "starting_structure": "a calculated one from the Alexandria database"}, "values": {"filled_shells": {"Pt 5d": {"electrons_per_atom": 9.2, "centre_eV": -3.43, "lower_mark_eV": -5.1, "upper_mark_eV": -2.3}, "Zn 3d": {"electrons_per_atom": 10.0, "centre_eV": -7.25, "lower_mark_eV": -7.5, "upper_mark_eV": -6.8}, "In 5s": {"electrons_per_atom": 1.4, "centre_eV": -5.77, "lower_mark_eV": -8.4, "upper_mark_eV": -1.3}, "In 5p": {"electrons_per_atom": 2.3, "centre_eV": -3.45, "lower_mark_eV": -7.1, "upper_mark_eV": -0.4}}, "states_at_the_fermi_level_per_eV_per_atom": 0.38, "mean_states_per_eV_per_atom_in_ranges_from_the_fermi_level": {"−1.5 to 0 eV": 0.34, "−0.3 to 0 eV": 0.39, "0 to 0.3 eV": 0.38, "0 to 1.5 eV": 0.34}, "shares_at_the_fermi_level_percent": {"In 5p": 48, "Pt 5d": 20, "In 5s": 9, "Zn 3d": 1, "the rest": 22}, "states_at_the_fermi_level_per_eV_per_atom_of_its_element": {"Pt 5d": 0.23, "Zn 3d": 0.009, "In 5s": 0.1, "In 5p": 0.56}}, "ground_state": {"method": "r²SCAN", "program": "our DFT code", "energy_above_hull_meV_per_atom": 74, "magnetic_order": "none"}, "notes_on_the_results": {"notes": ["Within 1.5 eV of the Fermi level the density of states, per eV and atom and averaged over about 0.1 eV, is highest (0.40) at −0.30 eV. Within 1.5 eV of the Fermi level it is lowest (0.30) at the upper end of that range."]}, "run_times": {"this_property": ["Our DFT code, r²SCAN single point with density of states (3 atoms, 10×10×10 k-mesh, 18×18×18 k-mesh for the density of states): 26 s on 4 vCPUs (Intel Xeon)."]}}